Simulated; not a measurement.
{"formula": "K2CuBr5", "space_group": "I4mm", "property": "electric field gradients and quadrupole couplings", "method": {"name": "r²SCAN+rVV10", "program": "dft", "known_error": "In our tests on 74 crystals, 83 quadrupole couplings of various elements lay typically 10% from the measured ones, and within 25% four times in five, though small ones can be far off."}, "notes": ["The gradients are for atoms at rest. Vzz is the tensor's principal value of largest size. A coupling is the size of eQVzz/h, for the isotope's tabulated quadrupole moment Q (Stone, IAEA, INDC(NDS)-0833, 2021). A site's number counts its element's sites in the structure's order."], "caution": "The crystal's structure or ground state is in some doubt; see the notes after the results.", "values": {"sites": {"K": {"Vzz_1e21_V_per_m2": 0.164, "asymmetry": 0.73, "isotope": "39K", "quadrupole_coupling_size_MHz": 0.238, "highest_NQR_line_MHz": 0.129}, "Cu": {"Vzz_1e21_V_per_m2": -13.0, "asymmetry": 0.0, "Vzz_axis": "along c (towards a neighbouring Br)", "isotope": "63Cu", "quadrupole_coupling_size_MHz": 69.1, "highest_NQR_line_MHz": 34.6}, "Br1": {"Vzz_1e21_V_per_m2": 3.99, "asymmetry": 0.0, "isotope": "79Br", "quadrupole_coupling_size_MHz": 29.8, "highest_NQR_line_MHz": 14.9}, "Br2": {"Vzz_1e21_V_per_m2": 42.4, "asymmetry": 0.09, "isotope": "79Br", "quadrupole_coupling_size_MHz": 317, "highest_NQR_line_MHz": 159}}}, "structure": {"cell": {"a": 7.541, "c": 8.609}, "sites": [["K", "4b", 0, 0.5, 0], ["Cu", "2a", 0, 0, 0.2164], ["Br", "2a", 0, 0, 0.9092], ["Br", "8c", 0.2215, 0.2215, 0.253]], "relaxed_in": "r²SCAN+rVV10", "starting_structure": "a calculated one from the Alexandria database"}, "ground_state": {"method": "r²SCAN+rVV10", "program": "dft", "energy_above_hull_meV_per_atom": 42, "magnetic_order": "none"}, "notes_on_the_results": {"notes": ["By Löwdin's projections, Cu's d orbitals hold 9.51 electrons, and dxy + dx²−y² − (dxz + dyz)/2 − dz² is −0.41, with z along the axis of Vzz. These counts move charge from anions to cations, so they compare only between sites with like neighbours, and to about 0.03 electron. A positive imbalance makes Vzz more positive, but uneven p orbitals, which aren't counted, often outweigh it.", "The remaining notes are on the crystal's structure and ground state.", "In r²SCAN+rVV10, a gap as narrow as this crystal's is often half the real one, or less."]}, "run_times": {"this_property": ["r²SCAN+rVV10 single point with electric field gradients (8 atoms, 192 k-points): 25 s on 4 vCPUs (Intel Xeon).", "r²SCAN+rVV10 single point (8 atoms, 192 k-points): 37 s on 4 vCPUs (Intel Xeon).", "Together these used 4.1 vCPU-minutes."]}}